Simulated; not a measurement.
{"formula": "V(BF4)F", "space_group": "C2/c", "property": "infrared spectrum", "method": {"name": "r²SCAN+U (U = 1 eV on V), from the harmonic vibrations at Γ and the Born charges, with those charges from Berry phases, and with the electronic permittivity in HSE06", "program": "dft", "known_error": "In our tests of r²SCAN on 200 measured infrared and Raman lines of 41 crystals, half of the frequencies were within 1.6% and nine in ten within 7%, soft ones worst, but no intensity was compared with a measurement; none of those tests was on a magnet."}, "notes": ["In our tests HSE06's electronic permittivity was 5% below the measured one in MnO, and 7 to 25% below PBEsol+U's in four oxides.", "By symmetry, the optical modes are 8Ag + 10Bg, seen in Raman spectra alone; and 10Au + 11Bu, seen in infrared spectra alone.", "Only a few kinds of bond are examined in naming a mode's motion, so it may also stretch others.", "The lines are at their harmonic, transverse frequencies, and a negative one is imaginary. Stability away from Γ wasn't calculated. Intensities are areas, averaged over directions and for a mole of the formula as it's written. A relative one has the largest as 100, and is null where symmetry forbids the line. Brackets give the direction of the field that is absorbed. Only the main shares of the kinetic energy are given.", "The remaining notes are on the crystal's structure and ground state.", "In our tests on five chlorides and bromides, the gap in r²SCAN with a U was up to 1.5 eV too narrow. We have tested no fluoride, whose gap may be several eV too narrow.", "r²SCAN+U can choose the wrong magnetic order, or give one to a crystal that really has none."], "caution": "Some of these results are doubtful; see the notes after them.", "values": {"infrared_active_lines": 21, "strongest_line_cm-1": 1045, "its_intensity_km_per_mol": 752, "total_intensity_km_per_mol": 2813, "highest_polar_longitudinal_frequency_cm-1": 1153, "lines": [{"frequency_cm-1": -9, "symmetry": "Bg", "relative_intensity": null, "raman_active": true, "kinetic_energy": "F 97%", "motion": "turns BF₄ groups"}, {"frequency_cm-1": 66, "symmetry": "Bg", "relative_intensity": null, "raman_active": true, "kinetic_energy": "F 93%", "motion": "shifts BF₄ groups"}, {"frequency_cm-1": 76, "symmetry": "Bu (⊥ b)", "relative_intensity": 0, "raman_active": false, "kinetic_energy": "F 92%", "motion": "turns BF₄ groups"}, {"frequency_cm-1": 84, "symmetry": "Au (∥ b)", "relative_intensity": 0, "raman_active": false, "kinetic_energy": "F 82%, V 18%", "motion": "turns BF₄ groups"}, {"frequency_cm-1": 102, "symmetry": "Ag", "relative_intensity": null, "raman_active": true, "kinetic_energy": "F 96%", "motion": "turns BF₄ groups"}, {"frequency_cm-1": 142, "symmetry": "Bu (⊥ b)", "relative_intensity": 0, "raman_active": false, "kinetic_energy": "F 62%, V 37%", "motion": "turns BF₄ groups"}, {"frequency_cm-1": 147, "symmetry": "Bu (⊥ b)", "relative_intensity": 0, "raman_active": false, "kinetic_energy": "F 64%, V 32%"}, {"frequency_cm-1": 148, "symmetry": "Bg", "relative_intensity": null, "raman_active": true, "kinetic_energy": "F 98%"}, {"frequency_cm-1": 174, "symmetry": "Au (∥ b)", "relative_intensity": 0, "raman_active": false, "kinetic_energy": "F 74%, V 24%"}, {"frequency_cm-1": 176, "symmetry": "Bg", "relative_intensity": null, "raman_active": true, "kinetic_energy": "F 92%", "motion": "shifts BF₄ groups"}, {"frequency_cm-1": 184, "symmetry": "Ag", "relative_intensity": null, "raman_active": true, "kinetic_energy": "F 93%", "motion": "shifts BF₄ groups"}, {"frequency_cm-1": 185, "symmetry": "Bu (⊥ b)", "relative_intensity": 1, "raman_active": false, "kinetic_energy": "F 97%"}, {"frequency_cm-1": 202, "symmetry": "Bg", "relative_intensity": null, "raman_active": true, "kinetic_energy": "F 96%"}, {"frequency_cm-1": 237, "symmetry": "Au (∥ b)", "relative_intensity": 6, "raman_active": false, "kinetic_energy": "V 75%, F 25%"}, {"frequency_cm-1": 242, "symmetry": "Ag", "relative_intensity": null, "raman_active": true, "kinetic_energy": "F 100%"}, {"frequency_cm-1": 260, "symmetry": "Bu (⊥ b)", "relative_intensity": 5, "raman_active": false, "kinetic_energy": "V 62%, F 36%", "motion": "stretches V–F"}, {"frequency_cm-1": 285, "symmetry": "Au (∥ b)", "relative_intensity": 5, "raman_active": false, "kinetic_energy": "V 65%, F 33%", "motion": "stretches V–F"}, {"frequency_cm-1": 288, "symmetry": "Bu (⊥ b)", "relative_intensity": 15, "raman_active": false, "kinetic_energy": "V 58%, F 41%", "motion": "stretches V–F"}, {"frequency_cm-1": 340, "symmetry": "Ag", "relative_intensity": null, "raman_active": true, "kinetic_energy": "F 100%", "motion": "bends BF₄ groups"}, {"frequency_cm-1": 343, "symmetry": "Au (∥ b)", "relative_intensity": 0, "raman_active": false, "kinetic_energy": "F 98%", "motion": "bends BF₄ groups"}, {"frequency_cm-1": 387, "symmetry": "Ag", "relative_intensity": null, "raman_active": true, "kinetic_energy": "F 100%", "motion": "bends BF₄ groups"}, {"frequency_cm-1": 401, "symmetry": "Au (∥ b)", "relative_intensity": 8, "raman_active": false, "kinetic_energy": "F 83%, V 17%", "motion": "bends BF₄ groups"}, {"frequency_cm-1": 419, "symmetry": "Au (∥ b)", "relative_intensity": 0, "raman_active": false, "kinetic_energy": "V 62%, F 38%", "motion": "stretches V–F"}, {"frequency_cm-1": 517, "symmetry": "Bg", "relative_intensity": null, "raman_active": true, "kinetic_energy": "F 99%", "motion": "stretches V–F"}, {"frequency_cm-1": 520, "symmetry": "Bu (⊥ b)", "relative_intensity": 41, "raman_active": false, "kinetic_energy": "F 69%, V 31%", "motion": "stretches V–F"}, {"frequency_cm-1": 525, "symmetry": "Bu (⊥ b)", "relative_intensity": 0, "raman_active": false, "kinetic_energy": "F 88%", "motion": "bends BF₄ groups"}, {"frequency_cm-1": 530, "symmetry": "Bg", "relative_intensity": null, "raman_active": true, "kinetic_energy": "F 91%", "motion": "bends BF₄ groups"}, {"frequency_cm-1": 531, "symmetry": "Ag", "relative_intensity": null, "raman_active": true, "kinetic_energy": "F 91%", "motion": "bends BF₄ groups"}, {"frequency_cm-1": 534, "symmetry": "Au (∥ b)", "relative_intensity": 0, "raman_active": false, "kinetic_energy": "F 89%", "motion": "bends BF₄ groups"}, {"frequency_cm-1": 552, "symmetry": "Bu (⊥ b)", "relative_intensity": 1, "raman_active": false, "kinetic_energy": "F 90%", "motion": "bends BF₄ groups"}, {"frequency_cm-1": 557, "symmetry": "Bg", "relative_intensity": null, "raman_active": true, "kinetic_energy": "F 92%", "motion": "bends BF₄ groups"}, {"frequency_cm-1": 796, "symmetry": "Au (∥ b)", "relative_intensity": 0, "raman_active": false, "kinetic_energy": "F 99%", "motion": "stretches B–F symmetrically"}, {"frequency_cm-1": 798, "symmetry": "Ag", "relative_intensity": null, "raman_active": true, "kinetic_energy": "F 100%", "motion": "stretches B–F symmetrically"}, {"frequency_cm-1": 1032, "symmetry": "Bu (⊥ b)", "relative_intensity": 92, "raman_active": false, "kinetic_energy": "B 79%, F 21%", "motion": "stretches B–F antisymmetrically"}, {"frequency_cm-1": 1034, "symmetry": "Bg", "relative_intensity": null, "raman_active": true, "kinetic_energy": "B 80%, F 20%", "motion": "stretches B–F antisymmetrically"}, {"frequency_cm-1": 1035, "symmetry": "Ag", "relative_intensity": null, "raman_active": true, "kinetic_energy": "B 80%, F 20%", "motion": "stretches B–F antisymmetrically"}, {"frequency_cm-1": 1043, "symmetry": "Bu (⊥ b)", "relative_intensity": 96, "raman_active": false, "kinetic_energy": "B 80%, F 20%", "motion": "stretches B–F antisymmetrically"}, {"frequency_cm-1": 1045, "symmetry": "Au (∥ b)", "relative_intensity": 100, "raman_active": false, "kinetic_energy": "B 80%, F 19%", "motion": "stretches B–F antisymmetrically"}, {"frequency_cm-1": 1106, "symmetry": "Bg", "relative_intensity": null, "raman_active": true, "kinetic_energy": "B 79%, F 21%", "motion": "stretches B–F antisymmetrically"}]}, "structure": {"cell": {"a": 7.015, "b": 7.951, "c": 7.423, "beta": 117.48}, "sites": [["V", "4a", 0, 0, 0], ["B", "4e", 0, 0.3422, 0.25], ["F", "4e", 0, 0.9057, 0.25], ["F", "8f", 0.0793, 0.2409, 0.1451], ["F", "8f", 0.1653, 0.4437, 0.3891]], "relaxed_in": "r²SCAN+U (U = 1 eV on V)", "starting_structure": "a calculated one from the Alexandria database"}, "ground_state": {"method": "r²SCAN+U", "program": "dft", "energy_above_hull_meV_per_atom": 26, "magnetic_order": "antiferromagnetic"}, "notes_on_the_results": {"notes": ["The second strongest line, at 1043 cm⁻¹, is 96% as strong as the strongest, so a small error could make them change places.", "The Born charges, as means over directions and each element's atoms, are 2.13 for V, 2.47 for B and −0.92 for F. A line's dipole needn't follow from the mean Born charges, since their principal values run from 1.77 to 2.57 for V and from −1.90 to −0.49 for F.", "The lowest vibration at Γ, at 9i cm⁻¹, is too near zero to tell whether the crystal would distort.", "The remaining notes are on the crystal's structure and ground state.", "In rougher runs, whose k-points may differ, another magnetic order lies only 2.3 meV per V above the one that is given, and has a gap in r²SCAN+U that is about 0.4 eV narrower."]}, "run_times": {"this_property": ["r²SCAN+U finite-difference Γ-point phonons with their ground state (14 atoms, 63 k-points, spin-polarised): 3.5 min on 16 vCPUs (AMD EPYC).", "r²SCAN+U single point with Berry-phase polarisation, 24 runs (14 atoms, 75 k-points, spin-polarised): 8 to 14 s each on 16 vCPUs (AMD EPYC), summing to 4.4 min.", "HSE06 single point (14 atoms, 16 k-points, spin-polarised): 17 s on 16 vCPUs (AMD EPYC).", "HSE06 DFPT permittivity and Born charges with their ground state (14 atoms, 16 k-points, further k-points of its own for the field's response, spin-polarised): 2.3 min on 16 vCPUs (AMD EPYC).", "Together these used 2.8 vCPU-hours."]}}